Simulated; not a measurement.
{"formula": "Na2BiIO6", "space_group": "P2_1/c", "property": "electric field gradients and quadrupole couplings", "method": {"name": "r²SCAN", "program": "dft", "known_error": "In our tests on 74 crystals, 83 quadrupole couplings of various elements lay typically 10% from the measured ones, and within 25% four times in five, though small ones can be far off."}, "notes": ["The gradients are for atoms at rest. Vzz is the tensor's principal value of largest size. A coupling is the size of eQVzz/h, for the isotope's tabulated quadrupole moment Q (Stone, IAEA, INDC(NDS)-0833, 2021, and for Bi arXiv:2503.19488). A site's number counts its element's sites in the structure's order. The gradients are calculated with harder PAW data than usual, which can change the gradients at elements other than Bi by about a tenth.", "Spin–orbit coupling is left out, which can move the gradients at and beside Bi and I. In our tests it moved some heavy elements' by next to nothing, and Bi's in Bi₂Se₃ by over half.", "The remaining notes are on the crystal's structure and ground state.", "With spin–orbit coupling a gap in r²SCAN is usually too narrow, so it needn't be nearer the real one than the gap without."], "structure": {"cell": {"a": 5.617, "b": 5.78, "c": 9.814, "beta": 124.91}, "sites": [["Na", "4e", 0.2575, 0.0465, 0.7461], ["Bi", "2a", 0, 0, 0], ["I", "2d", 0.5, 0, 0.5], ["O", "4e", 0.1725, 0.0479, 0.2798], ["O", "4e", 0.2734, 0.6745, 0.0487], ["O", "4e", 0.4014, 0.2291, 0.0653]], "relaxed_in": "r²SCAN", "starting_structure": "a calculated one from the Alexandria database"}, "values": {"sites": {"Na": {"Vzz_1e21_V_per_m2": -0.83, "asymmetry": 0.37, "isotope": "23Na", "quadrupole_coupling_size_MHz": 2.07, "highest_NQR_line_MHz": 1.06}, "Bi": {"Vzz_1e21_V_per_m2": -5.89, "asymmetry": 0.67, "Vzz_axis": "at 49° to its shortest bond (to O)", "isotope": "209Bi", "quadrupole_coupling_size_MHz": 60.1, "highest_NQR_line_MHz": 9.63}, "I": {"Vzz_1e21_V_per_m2": 0.93, "asymmetry": 0.77, "isotope": "127I", "quadrupole_coupling_size_MHz": 15.5, "highest_NQR_line_MHz": 4.25}, "O1": {"Vzz_1e21_V_per_m2": 15.4, "asymmetry": 0.14, "isotope": "17O", "quadrupole_coupling_size_MHz": 9.52, "highest_NQR_line_MHz": 2.84}, "O2": {"Vzz_1e21_V_per_m2": 15.5, "asymmetry": 0.07, "isotope": "17O", "quadrupole_coupling_size_MHz": 9.61, "highest_NQR_line_MHz": 2.88}, "O3": {"Vzz_1e21_V_per_m2": 15.4, "asymmetry": 0.12, "isotope": "17O", "quadrupole_coupling_size_MHz": 9.53, "highest_NQR_line_MHz": 2.85}}}, "ground_state": {"method": "r²SCAN", "program": "dft", "energy_above_hull_meV_per_atom": 0, "magnetic_order": "none"}, "notes_on_the_results": {"notes": ["By Löwdin's projections, Bi's p orbital along the axis of Vzz holds 0.51 electrons, and the two across it 0.50 each on average. These counts move charge from anions to cations, so they compare only between sites with like neighbours, and to about 0.03 electron. In our tests an imbalance of under 0.2 electron followed the gradient poorly.", "The remaining notes are on the crystal's structure and ground state.", "Without spin–orbit coupling, a wide gap in r²SCAN of an oxide of Bi is typically within about 10% of the measured edge of absorption."]}, "run_times": {"this_property": ["r²SCAN single point with electric field gradients (20 atoms, 150 k-points, 800 eV cutoff): 38 s on 16 vCPUs (Intel Xeon).", "r²SCAN single point (20 atoms, 150 k-points): 17 s on 16 vCPUs (Intel Xeon).", "Together these used 15 vCPU-minutes."]}}